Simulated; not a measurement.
{"formula": "CrN", "space_group": "Fm-3m", "property": "band gap and magnetic moments under pressure", "method": {"name": "r²SCAN, from cells of slightly less and more volume with the shape and atoms relaxed, at 0 K", "program": "dft", "known_error": "In our tests of r²SCAN on nine mostly stiff crystals without moments, the gap's dE/d ln V was on average 1.0 eV from the measured one and its dE/dP 7 meV per GPa, though a soft crystal's error per GPa can be many times that, and those tests say nothing of a magnet's slopes."}, "notes": ["The remaining notes are on the crystal's structure and ground state.", "r²SCAN can choose the wrong magnetic order, or give one to a crystal that really has none."], "caution": "Some of these results are doubtful; see the notes after them.", "values": {"gap_slope_with_pressure_meV_per_GPa": -4.8, "gap_slope_with_log_volume_eV": 1.28, "least_direct_gap_slope_with_log_volume_eV": 0.79, "log_moment_slope_with_log_volume": 0.5, "hydrostatic_bulk_modulus_GPa": 266}, "measured": ["The measured bulk modulus is 257 GPa, at 300 K, by x-ray diffraction under pressure (Wang et al., Physical Review B, 2012).", "Crystals usually soften as they warm, so a modulus that is measured at room temperature tends to lie below the true one at 0 K.", "Measured: bulk modulus 257 GPa (powder, 300 K, synchrotron X-ray diffraction in a large-volume press)."], "structure": {"cell": {"a": 4.142}, "sites": [["Cr", "4a", 0, 0, 0], ["N", "4b", 0.5, 0.5, 0.5]], "relaxed_in": "r²SCAN", "starting_structure": "a measured one from the Crystallography Open Database"}, "ground_state": {"method": "r²SCAN", "program": "dft", "energy_above_hull_meV_per_atom": 0, "band_gap_eV": 0.28, "magnetic_order": "antiferromagnetic"}, "notes_on_the_results": {"notes": ["With 1% less and more volume (steps of 0.01 in ln V), and the shape and atoms relaxed, in the same magnetic order, the pressure changes by +2.71 and −2.61 GPa, which is a bulk modulus of 266 GPa.", "The r²SCAN gap changes by −12 meV when squeezed and by +14 meV when stretched, so dE/d ln V is 1.28 eV and dE/dP is −4.8 meV per GPa.", "The least direct gap changes by −7 meV when squeezed and by +8 meV when stretched, so its dE/d ln V is 0.79 eV and its dE/dP is −3.0 meV per GPa.", "The integral of the spin density's size, which is 1.40 μB per atom, changes by −0.50% when squeezed and by +0.50% when stretched, so d ln m/d ln V is 0.50.", "A slope of under 1 eV in the volume is within the method's error, so even its sign is unsure.", "The remaining notes are on the crystal's structure and ground state.", "In its magnetic order, a distortion strains the crystal by up to 1.7% and shifts atoms by up to 0.08 Å, which is averaged out in the structure that is given.", "Calculated moments can open a gap as narrow as this crystal's in one that is really a metal, as r²SCAN's do in TaSe₂, though a real gap may also be wider."]}, "run_times": {"this_property": ["r²SCAN relaxation in a fixed cell, 6 runs (8 atoms, 540 k-points, spin-polarised): from 10 s (1 step) to 39 s (2 steps) on 16 vCPUs (Intel Xeon), summing to 2.1 min.", "r²SCAN single point with band energies, 3 runs (8 atoms, 540 k-points, spin-polarised): from 15 s (bands at 296 k-points) to 18 s (bands at 302 k-points) on 16 vCPUs (AMD EPYC), summing to 49 s.", "Together these used 46 vCPU-minutes."]}}